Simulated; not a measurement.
{"formula": "Na8VAs4", "space_group": "Fd-3m", "property": "relaxed structure and formation energy", "method": {"name": "r²SCAN", "program": "dft", "known_error": "On magnetic metals in our tests, it missed measured formation enthalpies by 0.08 eV per atom and volumes by 2% on average. Its competing phases and elements may have used any of our builds. Put on one zero, their energies agreed within 0.13 meV per atom in nine of ten, but about one magnetic run in fifty ended in another state."}, "notes": ["A learned potential took the relaxation's first steps, and DFT finished it. No distortion of lower symmetry was looked for, except any that an order of spins or orbitals brings, so the crystal may be unstable against one.", "In our tests the cohesive energies of 22 transition metals missed by 0.4 eV per atom on average, and a compound carries its elements' errors in proportion.", "A label such as Na1 counts that element's sites, in the structure's order.", "The formation energy is relative to bcc Na, bcc V and black As (not its usual form).", "Our list of phases has no other structure of this formula, so none was compared.", "r²SCAN can give a metal moments that are too large, or that the real one lacks, and can choose the wrong order."], "caution": "Some of these results are doubtful; see the notes after them.", "values": {"formation_energy_eV_per_atom": -0.585, "energy_above_hull_meV_per_atom": 0, "cohesive_energy_eV_per_atom": 2.49, "band_gap_eV": 0.0, "states_at_fermi_level_per_eV_per_atom": 0.17, "unenhanced_sommerfeld_coefficient_mJ_per_K2_per_mol_of_atoms": 0.39, "density_g_per_cm3": 2.79, "volume_Å3_per_atom": 24.48, "magnetic_order": "ferromagnetic", "kind_of_order_is_decided_in_this_method": true, "net_moment_μB_per_formula_unit": 1.0, "dimensions_of_bonding": 3, "is_polar": false, "nearest_neighbours_Å": {"V–As": 2.45, "Na–V": 2.96, "Na–As": 3.0}, "neighbours": {"Na1": "2 V at 2.96 Å, 6 As at 3.15 Å and 6 Na at 3.20 Å [NaAs₆ octahedron, angles 79 to 101°]", "Na2": "4 As (2 at 3.00 and 2 at 3.12 Å) and 2 Na at 3.20 Å [NaAs₄, with angles of 80, 105 and 140°]", "V": "4 As at 2.45 Å and 4 Na at 2.96 Å [VAs₄ tetrahedron]", "As": "1 V at 2.45 Å and 9 Na (3 at 3.00, 3 at 3.12 and 3 at 3.15 Å)"}, "lowest_mixture_of_other_formulas": [{"formula": "Na3As", "space_group": "P6_3cm", "share_of_atoms": 0.615, "formation_energy_eV_per_atom": -0.552, "structure_is_from": "the Materials Project"}, {"formula": "Na2VAs2", "space_group": "Ibam", "share_of_atoms": 0.385, "formation_energy_eV_per_atom": -0.605, "structure_is_from": "Alexandria"}], "energy_above_that_mixture_meV_per_atom": -13}, "structure": {"origin_choice": 2, "cell": {"a": 13.655}, "sites": [["Na", "16c", 0, 0, 0], ["Na", "48f", 0.404, 0.125, 0.125], ["V", "8a", 0.125, 0.125, 0.125], ["As", "32e", 0.2287, 0.2287, 0.2287]], "relaxed_in": "r²SCAN", "before_relaxation": {"source": "a guess, made by putting other elements into another crystal's structure, and relaxing or resizing it with learned potentials", "space_group": "Fd-3m", "origin_choice": 2, "cell": {"a": 13.743}, "sites": [["Na", "16c", 0, 0, 0], ["Na", "48f", 0.4009, 0.125, 0.125], ["V", "8a", 0.125, 0.125, 0.125], ["As", "32e", 0.2276, 0.2276, 0.2276]]}}, "notes_on_the_results": {"notes": ["The hull is built from a list of measured and predicted phases of these elements, in the same method. Most of those were relaxed by a learned potential and then loosely by DFT, which in a few left the potential's cell as it was. Where a further search of such a phase's structure and magnetic order ended lower and lowers the hull, that result counts.", "The states at the Fermi level are averaged over about 0.1 eV. Its bands overlap so little that this average may be what gives it most of them, so they and the Sommerfeld coefficient are only rough.", "Through its 6 As, Na1 shares faces with 6 Na and 2 V, edges with 6 Na, and corners with 18 Na (Na–As–Na 129 to 148°). Through its 4 As, Na2 shares faces with 2 Na, edges with 4 Na and 1 V, and corners with 18 Na (Na–As–Na 91 to 150°) and 2 V. Through its 4 As, V shares faces with 4 Na, edges with 6 Na, and corners with 12 Na.", "The relaxed crystal is itself among the listed phases, one built by analogy with a form of Na₈SnSb₄.", "Any gap is under 0.05 eV, as the valence and conduction bands touch or nearly do.", "Its bands, in r²SCAN, touch or overlap only slightly, and that functional can close a real gap."]}, "run_times": {"relaxation_and_ground_state": ["The learned potential PET-OMat, first guess at the structure, which DFT may not use (26 atoms): 10 s on 4 vCPUs (AMD EPYC).", "r²SCAN single point, 2 runs (26 atoms): 24 s (4×4×4 k-mesh, light settings) and 30 s (16 k-points, spin-polarised) on 4 vCPUs (Intel Xeon).", "r²SCAN single point, 7 runs (spin-polarised): from 10 s (26 atoms, 4×4×4 k-mesh, light settings) to 99 s (52 atoms, 108 k-points) on 16 vCPUs (Intel Xeon), summing to 4.3 min.", "r²SCAN relaxation, 2 runs (26 atoms, spin-polarised): 14 s (3×3×3 k-mesh, 5 steps) and 17 s (4×4×4 k-mesh, 2 steps) on 16 vCPUs (Intel Xeon).", "r²SCAN single point with band energies, 5 runs (26 atoms, 5×5×5 k-mesh, spin-polarised): from 16 s (bands at 11 k-points) to 98 s (bands at 34 k-points) on 16 vCPUs (Intel Xeon), summing to 4.3 min.", "Together these used 2.5 vCPU-hours."]}}